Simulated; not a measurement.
{"formula": "BN", "crystal": "cubic BN", "space_group": "F-43m", "property": "how much a point defect lowers the lattice thermal conductivity", "of": {"defect": "P between the atoms", "charge": 3, "unpaired_electrons": 0, "masses_amu": {"P": 31.0}, "1e20_per_cm3_as_percent_of_the_atoms": 0.059}, "series": ["Defects between the atoms in cubic BN, at a charge of +3, as scatterers of heat", "P between the atoms in cubic BN, at each charge, as a scatterer of heat", "P between the atoms in different crystals, at a charge of +3, as a scatterer of heat"], "method": {"programs": "VASP 6.6.1 for the forces, phono3py 4.13 for three-phonon scattering and the Boltzmann equation, FourPhonon 1.3 for four-phonon scattering, and our own scripts for the sum over the three lowest branches, isotope scattering (by Tamura's formula), relaxations, force constants and T-matrix", "steps": ["The defect's spin and starting structure were taken from a separate search of ours in VASP, among several structures. By that search's energies in r²SCAN, set against HSE06's band edges, this is its stable charge for Fermi levels from 0.8 to 1.92 eV above the valence-band top, in a gap of 5.79 eV.", "It was relaxed in r²SCAN in supercells of 64 and 216 sites, and from r²SCAN's structure in HSE06 and in PBEsol in 64, each at that method's own lattice constants, in a uniform background charge. Since one k-point can distort a defect in the small supercell, r²SCAN relaxed it there with 4 symmetric ones, and the force that one alone then leaves was taken out of the other two methods' relaxations. Its distances and stretching constants are given for the large supercell in r²SCAN, and for the small one in the other two.", "In each of those, force constants were calculated for the guest and its first neighbours, and for any far-moved or spin-bearing atoms and their neighbours, by moves of ±0.02 Å, with symmetry used for equivalent atoms. In r²SCAN's small supercell that was done for the nearest 18 atoms, out to about the second neighbours, and every method takes the outer ones' part from there. HSE06 and PBEsol take the change from the small supercell to the large one from r²SCAN. Further out, to about 7 Å, the change in the force constants comes from the defect's strain and the pure crystal's third-order constants.", "Each phonon's rate of scattering is the T-matrix's, which holds to all orders for one defect in an endless crystal (after Mingo and others, 2010). It's averaged over the defect's orientations, multiplied by the concentration, and added to the phonon's other rates. A rate that is given for a frequency is a weighted mean over the phonons within about 12% of it, each scaled to it as the fourth power (or within about 20% and as the square, for the pure crystal's). So near a sharp resonance it can be far from the rate at that very frequency. Mass and bonds interfere, so their separate parts don't add up to the whole. A resonance here is a frequency at which one scattering channel's phase shift rises through an odd multiple of π/2, where that channel scatters as strongly as it can. It may be sharp or very broad, and is counted only if the shift goes on by at least 0.1π before it falls back. The shifts are found with the crystal's spectrum smoothed over about 0.2% of its highest frequency, so a resonance that needs a sharper feature of that spectrum, such as a flat band's edge, isn't counted. In 200 tests on coarser grids of frequencies and wavevectors, 96% gave the same result within 3%. In the others the lowest resonance moved by up to 60%, or was found on only one grid.", "The pure crystal was relaxed in each method, at 0 K and with no thermal expansion. HSE06's was relaxed in r²SCAN with the hybrid's change in the forces and stress added, as found in a supercell of 64 atoms.", "Its harmonic force constants come from moving each atom by ±0.02 Å, in r²SCAN in a supercell of 216 atoms. HSE06's and PBEsol's are those, plus the method's own difference from r²SCAN in 64 atoms. Each supercell has one k-point, away from Γ, and a cutoff of 420 eV. The dipoles' long-range part has VASP's Born charges in PBEsol, and the electronic permittivity in r²SCAN from our DFT code. It's multiplied by 0.97 in HSE06 and 0.83 in PBEsol, as fitted to their distant force constants.", "Its third- and fourth-order constants were fitted to the forces in small, randomly shaken supercells, in r²SCAN and in PBEsol. HSE06 has no fit of its own. It takes r²SCAN's, with the third order multiplied by 1.06, the ratio of the two methods' cubic forces in one shaken supercell.", "The conductivity is the lattice's alone, with three-phonon, four-phonon and natural isotope scattering, and is a mean over directions unless one is named. Relaxation times were summed over a mesh of 29,791 wavevectors, except in the three lowest branches, which our own script summed over 6,000 distinct ones that crowd towards Γ. There the three- and four-phonon rates are interpolated, with the three-phonon ones near Γ calculated on meshes two and four times as fine. For longer waves than were calculated, both are taken to fall as the square of the frequency. What the full solution of the Boltzmann equation adds to the relaxation times' result was taken from a mesh of 9,261 wavevectors, and the tunnelling between branches was added."], "known_error": "This method missed our pass mark against measurements at 300 K. For 11 impurities that give few free carriers, r²SCAN's added thermal resistivity is typically off by a factor of 1.6, either way, where the mark was 1.5. The worst three are off by 2.5 to 3, and the conductivity itself typically by 22%. Of 21 pairs of their samples that differ clearly, 15 are in the right order. A twelfth impurity gave no result. No interstitial is in that check. It's much worse for dopants that give free carriers. For five in Si, 3C-SiC and GaN, the measured added resistivity is typically four times r²SCAN's, and can be far more, probably because the carriers' own scattering is left out. So these values aren't those of a crystal with that many free carriers. The change in the force constants is cut off beyond the nearest atoms, in every method alike. Against r²SCAN's own forces for a frozen sound wave, on ten dopants, that put the bonds' part of the scattering off by about 10% in the middle of the acoustic band, and by a typical factor of 1.5 (2.7 at worst) at the lowest frequencies tested, either way. Against published calculations of 12 defects, r²SCAN's added resistivity is within 40% for nine. For three shallow dopants it's about two to four times smaller than theirs, which we haven't explained."}, "results": {"r²SCAN": {"mean_conductivity_at_300_K_without_free_carriers_W_per_m_K": {"pure": 788, "1e17 per cm³": 785, "1e18 per cm³": 756, "1e19 per cm³": 583, "1e20 per cm³": 262, "1e21 per cm³": 86.7}, "defects_per_cm3_that_lower_it_by": {"a tenth": 2.7e+18, "half": 3.7e+19}, "with_1e20_defects_per_cm3": {"fall_at_300_K_percent": 67, "added_thermal_resistivity_at_300_K_m_K_per_kW": 2.5, "conductivity_at_300_K_with_part_of_the_scattering_W_per_m_K": {"the change of the bonds alone, as if the guest had no mass": 290}, "other_conductivities_W_per_m_K": {"at 200 K": {"pure": 1530, "with_defects": 446}, "at 400 K": {"pure": 588, "with_defects": 218}, "at 600 K": {"pure": 414, "with_defects": 186}, "with boundaries that limit free paths to 20 nm, at 300 K": {"pure": 67.5, "with_defects": 47.0}, "with boundaries that limit free paths to 100 nm, at 300 K": {"pure": 216, "with_defects": 95.0}, "with boundaries that limit free paths to 1000 nm, at 300 K": {"pure": 535, "with_defects": 158}}, "below_which_half_of_the_heat_is_carried_by_relaxation_times_at_300_K": {"frequency_THz": {"pure": 11}, "free_path_nm": {"pure": 270}}, "mean_scattering_rates_of_phonons_at_300_K_per_ns": {"3 THz": {"by_the_defects": 0.98, "by_their_bonds_alone": 0.84, "in_the_pure_crystal": 5.4}, "4 THz": {"by_the_defects": 3.5, "by_their_bonds_alone": 3.0, "in_the_pure_crystal": 9.0}, "6 THz": {"by_the_defects": 25, "by_their_bonds_alone": 22, "in_the_pure_crystal": 19}, "8 THz": {"by_the_defects": 150, "by_their_bonds_alone": 130, "in_the_pure_crystal": 27}, "12 THz": {"by_their_bonds_alone": 240, "in_the_pure_crystal": 39}, "16 THz": {"by_their_bonds_alone": 150, "in_the_pure_crystal": 69}}}, "lowest_resonance": {"frequency_THz": 8.7}, "the_guest's_neighbours": [{"to": "3 N", "distance_Å": 1.68, "stretching_constant_eV_per_Å2": 19.1}, {"to": "1 N", "distance_Å": 1.79, "stretching_constant_eV_per_Å2": 5.5}, {"to": "1 B", "distance_Å": 1.91, "stretching_constant_eV_per_Å2": 11.5}], "principal_stiffnesses_against_moving_that_atom_alone_eV_per_Å2": {"P": [42.5, 53.0, 53.0]}}, "HSE06": {"mean_conductivity_at_300_K_without_free_carriers_W_per_m_K": {"pure": 879, "1e17 per cm³": 875, "1e18 per cm³": 844, "1e19 per cm³": 654, "1e20 per cm³": 301, "1e21 per cm³": 104}, "defects_per_cm3_that_lower_it_by": {"a tenth": 2.8e+18, "half": 3.9e+19}, "with_1e20_defects_per_cm3": {"fall_at_300_K_percent": 66, "added_thermal_resistivity_at_300_K_m_K_per_kW": 2.2, "conductivity_at_300_K_with_part_of_the_scattering_W_per_m_K": {"the change of the bonds alone, as if the guest had no mass": 334}, "other_conductivities_W_per_m_K": {"at 200 K": {"pure": 1720, "with_defects": 531}, "at 400 K": {"pure": 651, "with_defects": 244}, "at 600 K": {"pure": 460, "with_defects": 205}, "with boundaries that limit free paths to 20 nm, at 300 K": {"pure": 69.4, "with_defects": 48.7}, "with boundaries that limit free paths to 100 nm, at 300 K": {"pure": 226, "with_defects": 101}, "with boundaries that limit free paths to 1000 nm, at 300 K": {"pure": 579, "with_defects": 174}}, "below_which_half_of_the_heat_is_carried_by_relaxation_times_at_300_K": {"frequency_THz": {"pure": 11}, "free_path_nm": {"pure": 310}}, "mean_scattering_rates_of_phonons_at_300_K_per_ns": {"3 THz": {"in_the_pure_crystal": 4.7}, "4 THz": {"in_the_pure_crystal": 8.4}, "6 THz": {"in_the_pure_crystal": 16}, "8 THz": {"in_the_pure_crystal": 23}, "12 THz": {"in_the_pure_crystal": 35}, "16 THz": {"in_the_pure_crystal": 65}}}, "lowest_resonance": {"frequency_THz": 9.6}, "the_guest's_neighbours": [{"to": "3 N", "distance_Å": 1.67, "stretching_constant_eV_per_Å2": 21.5}, {"to": "1 N", "distance_Å": 1.78, "stretching_constant_eV_per_Å2": 6.9}, {"to": "1 B", "distance_Å": 1.9, "stretching_constant_eV_per_Å2": 12.4}], "principal_stiffnesses_against_moving_that_atom_alone_eV_per_Å2": {"P": [44.2, 55.5, 55.5]}}, "PBEsol": {"mean_conductivity_at_300_K_without_free_carriers_W_per_m_K": {"pure": 844, "1e17 per cm³": 840, "1e18 per cm³": 809, "1e19 per cm³": 623, "1e20 per cm³": 282, "1e21 per cm³": 95.5}, "defects_per_cm3_that_lower_it_by": {"a tenth": 2.7e+18, "half": 3.7e+19}, "with_1e20_defects_per_cm3": {"fall_at_300_K_percent": 67, "added_thermal_resistivity_at_300_K_m_K_per_kW": 2.4, "conductivity_at_300_K_with_part_of_the_scattering_W_per_m_K": {"the change of the bonds alone, as if the guest had no mass": 312}, "other_conductivities_W_per_m_K": {"at 200 K": {"pure": 1640, "with_defects": 489}, "at 400 K": {"pure": 626, "with_defects": 231}, "at 600 K": {"pure": 436, "with_defects": 195}, "with boundaries that limit free paths to 20 nm, at 300 K": {"pure": 69.5, "with_defects": 48.4}, "with boundaries that limit free paths to 100 nm, at 300 K": {"pure": 225, "with_defects": 99.1}, "with boundaries that limit free paths to 1000 nm, at 300 K": {"pure": 566, "with_defects": 167}}, "below_which_half_of_the_heat_is_carried_by_relaxation_times_at_300_K": {"frequency_THz": {"pure": 11}, "free_path_nm": {"pure": 290}}, "mean_scattering_rates_of_phonons_at_300_K_per_ns": {"3 THz": {"by_the_defects": 0.91, "by_their_bonds_alone": 0.75, "in_the_pure_crystal": 5.2}, "4 THz": {"by_the_defects": 3.2, "by_their_bonds_alone": 2.7, "in_the_pure_crystal": 9.2}, "6 THz": {"by_the_defects": 23, "by_their_bonds_alone": 19}, "8 THz": {"in_the_pure_crystal": 23}, "12 THz": {"by_the_defects": 320, "by_their_bonds_alone": 240, "in_the_pure_crystal": 37}, "16 THz": {"by_the_defects": 210, "in_the_pure_crystal": 69}}}, "lowest_resonance": {"frequency_THz": 9.2}, "the_guest's_neighbours": [{"to": "3 N", "distance_Å": 1.68, "stretching_constant_eV_per_Å2": 20.1}, {"to": "1 N", "distance_Å": 1.79, "stretching_constant_eV_per_Å2": 6.7}, {"to": "1 B", "distance_Å": 1.92, "stretching_constant_eV_per_Å2": 10.8}], "principal_stiffnesses_against_moving_that_atom_alone_eV_per_Å2": {"P": [40.6, 51.2, 51.2]}}}, "structure": {"host": {"cell_in_Å": {"r²SCAN": {"a": 3.613}, "HSE06": {"a": 3.597}, "PBEsol": {"a": 3.607}}, "sites_in_r²SCAN": [["B", "4a", 0.0, 0.0, 0.0], ["N", "4c", 0.25, 0.25, 0.25]], "starting_structure": "a measured one from the Crystallography Open Database"}, "the_guest's_place_in_r²SCAN_as_fractions_of_the_cell": [0.454, 0.455, 0.955], "nearby_atoms_in_r²SCAN_in_Å_from_the_guest_with_x_along_a_and_y_in_the_plane_of_a_and_b": [["P", 0.0, 0.0, 0.0], ["N", -0.8, -0.8, 1.24], ["N", -0.8, 1.24, -0.8], ["N", 1.24, -0.8, -0.8], ["N", 1.03, 1.03, 1.03], ["B", -1.1, -1.1, -1.1], ["B", -1.71, -1.71, 0.4], ["B", -1.71, 0.4, -1.71], ["B", 0.4, -1.71, -1.71], ["B", 0.2, 2.07, -1.69], ["B", 0.2, -1.69, 2.07], ["B", 2.07, -1.69, 0.2], ["B", 2.07, 0.2, -1.69], ["B", -1.69, 2.07, 0.2], ["B", -1.69, 0.2, 2.07], ["N", -2.56, -0.76, -0.76], ["N", -0.76, -2.56, -0.76], ["N", -0.76, -0.76, -2.56]]}, "notes": {"on all the methods": ["These values are for this defect alone, spread at random, with no clusters or precipitates. The higher concentrations may be far more than the crystal can dissolve.", "A charged defect comes with free carriers or with other defects that balance its charge, and their own scattering is left out, as is any heat that carriers conduct. For a shallow dopant, the free carriers can scatter more than the dopant does.", "The charge's pull on the ions is included only within the supercell. In 16 tests in r²SCAN, carrying it on to 11 Å by Coulomb's law typically raised the added resistivity by about 10% (from −4 to +21%), so it's probably a little low here, unless other charges screen that pull. The rates at the lowest frequencies typically rose by half, and at most nearly threefold, while some others fell. In 56 more tests it moved the lowest resonance by over 10% in about a tenth, and at most by a factor of two.", "Spin–orbit coupling is left out.", "In r²SCAN, the added resistivity at 1e20 per cm³ changes by 1.9% without the finest mesh of wavevectors, by relaxation times, and by 0.39% if the second neighbours' own force constants come from the strain alone.", "In the small supercell, one k-point leaves a force of up to 0.11 eV/Å in r²SCAN on the structure that was relaxed with several. So the defect feels its periodic images strongly there, and the other methods' differences from r²SCAN are less sure.", "The pure crystal's own force constants and scattering rates were calculated once beforehand, in 86 core-hours, which the runs below leave out.", "VASP prints its BRMIX warning once in a charged cell's first, rough run, since that starts from neutral atoms' density. That one is harmless."]}, "run_times": ["r²SCAN relaxation in VASP (65 atoms): 227 s on 32 vCPUs (AMD EPYC).", "r²SCAN relaxation in VASP, 2 runs (65 to 217 atoms): 27 to 681 s each on 16 vCPUs (AMD EPYC, Intel Xeon).", "r²SCAN force constants in VASP, 4 runs (65 to 217 atoms): 498 to 2,629 s each on 16 vCPUs (AMD EPYC, Intel Xeon).", "the change in the force constants, and the supercell's stability, 8 runs: 1 to 2 s each on 4 vCPUs (AMD EPYC, Intel Xeon).", "the T-matrix, and the Boltzmann equation in phono3py, 3 runs: 281 to 433 s each on 16 vCPUs (AMD EPYC, Intel Xeon).", "the scattering's phase shifts, for any resonances, 3 runs: 77 to 145 s each on 16 vCPUs (AMD EPYC, Intel Xeon).", "HSE06 relaxation in VASP (65 atoms): 117 s on 16 vCPUs (Intel Xeon).", "HSE06 force constants in VASP (65 atoms): 1,582 s on 16 vCPUs (AMD EPYC).", "PBEsol relaxation in VASP (65 atoms): 30 s on 16 vCPUs (Intel Xeon).", "PBEsol force constants in VASP (65 atoms): 279 s on 16 vCPUs (AMD EPYC)."]}